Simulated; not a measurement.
{"formula": "Ba3Ca2Bi3", "space_group": "P6_3/mcm", "property": "magnetic ground state among collinear orders", "method": {"name": "r²SCAN+rVV10", "program": "dft", "known_error": "On metals with no moment on V to Ni or in an f shell in our tests, it told rightly whether a magnet has a net moment or is an antiferromagnet in 4 of 7, gave moments to 7 of 18 that have no magnetic order, and made weak magnets' moments several times too large. Its competing phases and elements may have used any of our builds. Put on one zero, their energies agreed within 0.13 meV per atom in nine of ten, but about one magnetic run in fifty ended in another state."}, "notes": ["The moments are spins alone, and a site's is that within a sphere whose radius is about 0.4 of its atom's shortest bond.", "The values with spin–orbit coupling rest on a further run, with no atom moved and the spins started along c. All the others leave it out."], "caution": "Some of these results are doubtful; see the notes after them.", "structure": {"cell": {"a": 9.873, "c": 7.369}, "sites": [["Ba", "6g", 0.2534, 0, 0.25], ["Ca", "4d", "1/3", "2/3", 0], ["Bi", "6g", 0.6043, 0, 0.25]], "relaxed_in": "r²SCAN+rVV10", "starting_structure": "a calculated one, made by putting other elements into a structure from the Materials Project or the Crystallography Open Database and relaxing it with the learned potential PET-OMat"}, "values": {"magnetic_order": "ferromagnetic", "kind_of_order_is_decided_in_this_method": false, "net_moment_μB_per_formula_unit": 1.0, "magnetisation_T": 0.037, "site_moments_μB": {"Ba": 0.07}, "with_spin_orbit": {"net_spin_moment_μB_per_formula_unit": 0.99}, "without_it_on_the_same_k_points": {"net_spin_moment_μB_per_formula_unit": 1.0}, "list_of_orders": [{"order": "parallel spins", "energy_meV_per_magnetic_atom": 0}, {"order": "no moments", "energy_meV_per_magnetic_atom": 85}]}, "ground_state": {"method": "r²SCAN+rVV10", "program": "dft", "energy_above_hull_meV_per_atom": 56}, "notes_on_the_results": {"notes": ["By their coarse meshes of k-points, the list's energies can be several meV off.", "The magnetic order is undecided, since a rougher run with opposed spins, which are slight within the atomic spheres, ended near or below parallel spins and wasn't followed up. The values are for the lowest of the other states. DFT often gives a metal weak moments that the real one lacks, so this one's may not be real.", "No state is clearly lower than this one, of those found from seven collinear starts. The list's distances and energies, per Ba, are from rougher runs with fewer k-points, on the structure relaxed from parallel spins. With the two compared states relaxed and with the full k-points, the best other state lies 80 meV per Ba higher. Most of the moment lies outside the spheres of the atoms that count as magnetic, so these energies aren't couplings between those atoms' spins. One rougher run, whose opposed spins are slight within the atomic spheres, ended 1.8 meV per Ba below parallel spins, and isn't counted among the other states. So parallel spins may lead by less or not at all.", "The ground state's bands, in r²SCAN+rVV10, touch or overlap only slightly, and that functional can close a real gap."]}}